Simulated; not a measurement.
{"material": "amorphous Ga₂₀Ge₁₈S₅₀Se₁₂", "nominal_atomic_percent": {"Ga": 20.0, "Ge": 18.0, "S": 50.0, "Se": 12.0}, "how_its_cells_were_made": "A learned potential (a NEP) cooled 6 melts of about 100 atoms (starting temperature 1200 K) at 0.7 K/ps, under 0.3 GPa, and another, PET-MAD, annealed them. VASP, in r²SCAN+rVV10 without spin, then relaxed each glass's atoms and volume at 0 K. The melts were cooled under a load, which was chosen to bring six trial glasses near their measured densities. So fast a quench leaves more disorder than a real glass has, and the composition may really crystallise or unmix.", "cell": "Number 1 of 6. One cell's values scatter about the glass's.", "atoms_in_the_cell": {"Ga": 20, "Ge": 18, "S": 50, "Se": 12}, "structure": {"method": "A learned potential's quench, last relaxed in r²SCAN+rVV10 by our DFT code.", "cubic_cell_side_angstrom": 13.901, "positions_angstrom": {"Ga": [[3.35, 12.01, 5.29], [12.3, 7.33, 11.56], [8.35, 9.95, 8.43], [11.83, 10.46, 9.98], [13.0, 0.75, 7.54], [6.55, 12.69, 6.78], [6.06, 7.07, 1.69], [6.95, 4.04, 9.82], [4.35, 10.68, 7.86], [8.08, 7.16, 5.88], [0.59, 4.35, 13.1], [11.37, 13.6, 12.82], [13.09, 13.19, 1.9], [9.17, 4.17, 6.48], [12.2, 3.95, 10.15], [4.64, 12.23, 13.54], [9.09, 12.76, 9.52], [13.83, 3.93, 6.43], [6.16, 0.06, 1.92], [4.55, 6.9, 9.18]], "Ge": [[5.29, 4.25, 6.6], [3.58, 8.89, 0.39], [4.63, 1.2, 4.96], [0.93, 11.78, 8.57], [11.41, 6.11, 0.73], [10.6, 10.7, 2.97], [6.36, 13.0, 10.38], [3.34, 5.42, 0.8], [2.54, 13.33, 2.25], [11.91, 2.3, 12.69], [5.97, 5.31, 12.6], [9.73, 6.34, 8.96], [0.65, 7.52, 0.68], [9.45, 7.99, 2.83], [11.56, 1.83, 4.68], [9.34, 13.9, 1.87], [2.59, 9.47, 11.04], [2.03, 5.43, 7.69]], "S": [[12.22, 6.15, 9.54], [2.82, 11.4, 3.23], [10.08, 9.1, 9.51], [5.15, 4.98, 1.95], [9.01, 3.9, 8.71], [7.75, 1.55, 2.0], [4.47, 10.13, 12.63], [3.68, 7.0, 13.13], [4.22, 1.03, 2.65], [9.5, 2.54, 4.98], [12.98, 9.46, 11.59], [2.04, 11.67, 10.47], [0.86, 0.12, 8.65], [7.43, 7.86, 3.74], [13.86, 2.9, 11.41], [7.68, 11.15, 10.54], [1.45, 9.57, 0.51], [0.32, 6.16, 6.52], [6.18, 11.92, 1.26], [10.16, 6.29, 6.46], [6.7, 0.58, 5.41], [12.07, 13.81, 5.74], [0.79, 0.56, 2.88], [7.17, 4.96, 5.57], [3.0, 0.21, 5.98], [8.72, 11.94, 7.3], [1.69, 6.19, 2.1], [4.27, 3.37, 4.85], [12.6, 7.77, 1.62], [1.84, 3.26, 7.48], [7.07, 8.39, 7.46], [10.59, 9.03, 4.46], [2.62, 3.61, 13.66], [13.13, 3.33, 4.38], [9.36, 13.1, 13.71], [12.7, 11.31, 3.09], [5.12, 13.78, 11.96], [2.25, 10.75, 6.94], [0.47, 6.57, 12.51], [6.43, 6.27, 10.23], [5.02, 12.83, 8.52], [4.6, 9.21, 9.52], [10.46, 3.23, 11.34], [5.4, 10.92, 5.79], [9.62, 9.56, 1.27], [10.51, 6.61, 12.72], [9.92, 5.85, 2.37], [2.65, 13.18, 0.09], [7.81, 0.65, 9.76], [4.66, 8.77, 2.26]], "Se": [[7.18, 3.25, 11.99], [12.92, 10.7, 7.87], [12.07, 2.93, 7.9], [7.41, 7.12, 13.72], [12.63, 3.96, 0.75], [4.16, 6.39, 6.75], [13.35, 12.66, 13.51], [11.4, 1.17, 2.27], [5.28, 2.94, 8.47], [2.4, 6.12, 9.89], [9.04, 12.38, 3.65], [11.32, 12.92, 10.36]]}}, "density": {"method": "The volume that VASP's r²SCAN+rVV10 gave after the learned potential's quench.", "known_error": "It was about 4% under the measured density in 32 chalcogenide glasses and films.", "g_per_cm3": 3.25}, "thermal_conductivity": {"method": "Calculated by the harmonic theory of Allen and Feldman, in r²SCAN+rVV10 without spin, by our plane-wave PAW DFT code. That relaxed the cell's atoms again at its volume, to 0.003 eV/Å, and found its force constants by perturbation theory, at 420 eV and Γ. They were interpolated to 4×4×4 wavevectors, with the long-ranged forces of the Born charges. A mode's diffusivity sums its couplings to the others by the heat flux, and we gave that sum's delta function a Gaussian's standard deviation of 0.57 meV, which is four spacings of the lower half of the modes. The modes have Bose–Einstein statistics, and the structure is frozen at every temperature. Anharmonicity, the long free paths of sound waves, any electrons' heat and a film's interfaces are left out.", "known_error": "It usually reads low, and it failed its check on changes. For about 35 chalcogenide glasses and films at room temperature, it gave a median of about 0.75 of the measured value, and 0.6 to 1.15 for eight in ten. Most bulk selenides read about 0.7, as did Ge₂Sb₂Te₅, the best-measured film, while one laboratory's films and two Te-rich glasses mostly read high. It followed the changes among bulk Ge–Ga–Se glasses, but among like tellurides it did worse than assuming none. Other temperatures are unchecked, and many such glasses soften or crystallise below 600 K.", "at_300_k_w_per_m_k": 0.225, "along_x_y_and_z_at_300_k_w_per_m_k": [0.275, 0.193, 0.207], "by_temperature_w_per_m_k": {"100 K": 0.182, "150 K": 0.203, "200 K": 0.215, "250 K": 0.221, "300 K": 0.225, "400 K": 0.229, "500 K": 0.232, "600 K": 0.233}}, "dielectric_response": {"method": "Perturbation theory in r²SCAN+rVV10 by our DFT code, on one shifted k-point, with the ions' part from the harmonic modes at Γ. One soft mode can dominate that part in a cell.", "known_error": "These weren't checked against measurements, and defect levels in a quenched cell's gap can inflate them. In 99 chalcogenide cells the electronic constant was a median 6% above that of a method in VASP, and the static one 9%.", "electronic_dielectric_constant": 5.22, "static_dielectric_constant": 8.74, "mean_born_charges_e": {"Ga": 2.44, "Ge": 2.53, "S": -1.54, "Se": -1.45}}, "run_times": ["r²SCAN+rVV10 relaxation, perturbation theory with a field and Allen–Feldman sums in our DFT code (100 atoms): 1,465 s on 16 vCPUs (AMD EPYC)."]}